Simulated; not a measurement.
{"formula": "CdAsO2F", "space_group": "P2_1/m", "property": "spin–orbit splittings at the band edges", "method": {"name": "r²SCAN with spin–orbit coupling", "program": "dft", "known_error": "In our tests on 11 semiconductors with no atom heavier than tellurium, r²SCAN's split-off energies were typically 5% under the measured ones (in Carrier and Wei, arXiv:cond-mat/0403409), while its gaps are usually too narrow, and its spin splittings have had only one test against measurement (Sakano et al., arXiv:1205.3005)."}, "notes": ["The bands, and so the gap, were made self-consistent with spin–orbit coupling, with no atom moved.", "The crystal has an inversion, which with time reversal keeps every level twofold, so no band's spins are split.", "Coordinates of k are in the reciprocal axes of the conventional cell.", "The remaining notes are on the crystal's structure and ground state.", "The gap in r²SCAN is typically 20 to 30% too narrow, by our tests."], "values": {"r²SCAN_gap_without_the_coupling_eV": 2.66, "r²SCAN_gap_with_the_coupling_eV": 2.66, "valence_top_at": "Γ", "conduction_bottom_at": "zone-boundary point k = (0, 0, 0.5)", "valence_spin_splitting_meV": 0, "valence_spin_splitting_coefficient_α_eV_Å": 0, "conduction_spin_splitting_meV": 0, "conduction_spin_splitting_coefficient_α_eV_Å": 0}, "structure": {"cell": {"a": 5.581, "b": 3.874, "c": 7.049, "beta": 105.86}, "sites": [["Cd", "2e", 0.2201, 0.25, 0.4485], ["As", "2e", 0.1703, 0.25, 0.9221], ["O", "2e", 0.9355, 0.25, 0.064], ["O", "2e", 0.9921, 0.25, 0.6726], ["F", "2e", 0.5695, 0.25, 0.3688]], "relaxed_in": "r²SCAN", "starting_structure": "a calculated one from the Alexandria database"}, "ground_state": {"method": "r²SCAN", "program": "dft", "energy_above_hull_meV_per_atom": 57, "magnetic_order": "none"}, "notes_on_the_results": {"notes": ["Without the coupling, neither edge is a threefold level that lies clear of the other bands, so no split-off energy is given."]}, "run_times": {"this_property": ["r²SCAN+SOC single point with band energies (10 atoms, 60 k-points, with a search for the band edges over many further k-points): 6 s on 16 vCPUs (Intel Xeon)."]}}